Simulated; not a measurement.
{"material": "amorphous InGaZnO₄", "defect": "As in place of Ga", "method": "These results are calculated by density functional theory, in the hybrid HSE06 unless a key names another functional. The film is modelled by 6 periodic cells, with no surface, which were chosen from 8 for a low energy and a wide gap. First the learned potential PET-MAD-S 1.6 quenched them from the melt at about 60 K/ps, with springs to keep hot anions from pairing. r²SCAN then aged each by keeping whichever of over 100 local disturbances lowered it, and r²SCAN+rVV10 relaxed it to zero stress. Plain r²SCAN then relaxed its atoms once more. Each site is a random Ga atom of a cell. The film only relaxes about the defect, and isn't melted or annealed with it, so an impurity that was there during growth may be bonded otherwise. Our plane-wave PAW DFT code relaxed each charge at fixed volume and spin, first in r²SCAN (500 eV) from distorted starts and from the neighbouring charges' structures, and then in HSE06 (450 eV) from the best of those, at the k-point (¼, ¼, ¼), with Γ too for the band edges. Spin–orbit coupling and zero-point motion are left out. Charged cells have Kumagai and Oba's correction, and vertical levels that of Gake et al., both in our own code, with the film's dielectric constants from perturbation theory in r²SCAN, at Γ in one to three of its cells.", "known_error": "In our tests, mostly on vacancies, H and main-group guests in oxides and nitrides, a site's thermodynamic level in HSE06 moved by 0.05 eV in VASP at the same structures (root mean square), by 0.2 in a cell four times as large, and by 0.2 with 60% more starts, which moved a mean of six sites by 0.1. Most hardly moved, and a few by 1 eV or more. Those starts moved HSE06's vertical levels by 0.4 eV, and formation energies in both HSE06 and r²SCAN by 0.2, apart from two sites in Si₃N₄. Where we compared them, HSE06's gaps of such cells lay from about 1.5 eV under measured ones (SiO₂ and AlN) to about 1 over (Nb₂O₅), so whether a level near an edge is in a real film's gap isn't settled.", "check_against_measurements": "In HSE06, eleven vertical levels in amorphous oxides were 0.9 eV from measured absorption, photoemission and detrapping energies (root mean square), which misses our bar of 0.6, though an absorption also has the attraction that these leave out. The error in a change was 1.2 eV, against 2.1 for predicting none. HSE06's thermodynamic levels in two silicate glasses failed against redox potentials in melts: under 80% of pairs were in order, and changes were worse than predicting none. A melt compensates each charge and these cells don't, and the errors follow the defect's charge, by about 1 eV for each unit.", "definitions": "A level is the Fermi level at which two relaxed charges are equal in energy, whatever barrier lies between them. A vertical level keeps the atoms of its first charge, and has no attraction between electron and hole. Each method's edges are its own highest filled and lowest empty levels of the same cell with nothing added. They can be tail states, and they and the film's own traps can lie on the miscoordinated atoms that a fast quench leaves. U is the level at which a charge gains an electron less that at which it loses one. It is given only at sites where every carrier is on or beside the defect, and the spin on the As changes in both steps with no bond between anions made or broken, so its mean needn't be the difference of the mean levels. A carrier counts as spread if under about half of it lies in a sphere of 15 atoms' volume. So small a cell can't hold a shallow, hydrogen-like state. A state with no unpaired electron is spin-restricted. Each method has its own state of each charge, which is the lowest that it found, except that one with a spread carrier has to be 0.7 eV lower to count, and one with a carrier trapped elsewhere 0.5 eV. Charges that weren't tried can be lower, as the film itself can trap further carriers. A bond is any contact within 0.45 Å of the covalent radii's sum that no third atom bridges at over 80°. Formation energies have the Fermi level at the method's own valence edge, and exchange atoms with black As and α-Ga. They leave out what the glass itself gained, where undoing the defect shows a gain. If the As held all the change, its formal valence would be the charge plus 3. An atom's spin or share is that in its Voronoi cell.", "charges_tried": ["+2", "+1", "0", "−1"], "site": "5 of 6", "place_angstrom": [8.9, 9.95, 2.84], "bonds_of_the_Ga_that_was_there_in_r2scan": "O at 1.84, O at 1.84, O at 1.86, O at 1.91, O at 2.33 Å", "the_host_cells_atoms_by_number_of_bonds_in_r2scan": {"Ga": {"4": 8, "5": 6, "6": 1}, "In": {"5": 9, "6": 6}, "O": {"3": 26, "4": 33, "5": 1}, "Zn": {"4": 9, "5": 6}}, "structure_before_relaxing_made_from_the_r2scan_host": {"lattice_angstrom": [[10.6, -0.059, 0.395], [-0.066, 11.175, 0.141], [0.393, 0.138, 10.858]], "positions_angstrom": {"Ga1": [1.38, 1.58, 4.5], "Ga2": [7.53, 7.0, 7.79], "Ga3": [9.62, 3.79, 11.62], "Ga4": [6.83, 8.03, 1.94], "Ga5": [9.24, 5.79, 5.77], "Ga6": [1.79, 3.6, 10.09], "Ga7": [7.7, 9.01, 9.91], "Ga8": [10.63, 9.94, 10.48], "Ga9": [6.16, 10.02, 4.34], "Ga10": [10.18, 0.3, 7.82], "Ga11": [4.55, 5.73, 8.02], "Ga12": [0.6, 0.94, 1.08], "Ga13": [3.79, 7.86, 2.95], "Ga14": [2.96, 10.73, 3.1], "In15": [4.74, 8.88, 8.29], "In16": [4.04, 1.18, 6.01], "In17": [5.61, 6.95, 5.17], "In18": [6.97, 5.19, 2.85], "In19": [2.23, 6.42, 6.03], "In20": [8.05, 1.34, 9.71], "In21": [6.56, 4.03, 5.97], "In22": [4.73, 2.64, 8.94], "In23": [10.04, 5.07, 8.82], "In24": [2.7, 0.05, 8.93], "In25": [8.59, 1.82, 3.44], "In26": [10.65, 8.45, 7.77], "In27": [0.81, 7.82, 3.64], "In28": [9.82, 7.12, 0.9], "In29": [0.23, 4.5, 3.02], "O30": [0.6, 2.84, 11.37], "O31": [8.21, 6.08, 9.19], "O32": [2.21, 4.14, 2.46], "O33": [0.51, 6.43, 2.05], "O34": [2.48, 11.25, 4.87], "O35": [0.88, 3.6, 8.49], "O36": [1.32, 8.24, 10.39], "O37": [10.33, 5.34, 10.89], "O38": [8.12, 6.76, 2.06], "O39": [5.58, 7.15, 3.04], "O40": [2.74, 2.77, 5.14], "O41": [0.54, 1.57, 6.31], "O42": [2.83, 6.67, 3.99], "O43": [5.39, 4.55, 9.18], "O44": [3.86, 10.44, 7.25], "O45": [8.47, 1.33, 7.61], "O46": [1.84, 1.09, 2.49], "O47": [6.68, 8.7, 5.5], "O48": [3.15, 2.37, 10.46], "O49": [8.86, 3.96, 2.55], "O50": [7.97, 11.05, 4.67], "O51": [1.2, -0.35, -0.07], "O52": [6.78, 8.56, 8.34], "O53": [3.13, 1.77, 7.86], "O54": [9.65, 8.81, 4.06], "O55": [5.58, 0.54, 4.77], "O56": [8.51, 3.34, 10.25], "O57": [6.19, 5.92, 7.02], "O58": [2.16, 9.14, 2.52], "O59": [5.65, 2.38, 6.96], "O60": [4.06, 10.01, 10.06], "O61": [4.07, 7.58, 6.56], "O62": [4.29, 9.35, 4.07], "O63": [10.51, 2.56, 4.36], "O64": [3.48, 7.29, 1.2], "O65": [7.12, 10.67, 10.28], "O66": [7.86, 2.65, 5.19], "O67": [10.95, 5.73, 5.14], "O68": [5.98, 4.92, 0.96], "O69": [9.68, 0.44, 2.34], "O70": [9.35, 9.18, 1.2], "O71": [4.34, 11.2, 1.99], "O72": [1.4, 8.38, 5.66], "O73": [4.21, 7.08, 9.25], "O74": [0.95, 6.62, 7.83], "O75": [9.0, 7.33, 6.73], "O76": [7.11, 1.85, 1.99], "O77": [5.32, 4.84, 4.45], "O78": [6.61, 8.07, 11.09], "O79": [1.01, 10.21, 8.31], "O80": [9.51, 10.02, 7.08], "O81": [9.87, 11.61, 9.85], "O82": [7.02, 9.69, 2.68], "O83": [9.47, 8.56, 9.65], "O84": [2.6, 5.19, 10.42], "O85": [4.55, 2.83, 2.53], "O86": [6.02, 1.85, 10.33], "O87": [9.13, 4.42, 7.02], "O88": [7.72, 5.6, 4.8], "O89": [3.25, 4.88, 7.04], "Zn90": [2.38, 8.95, 0.52], "Zn91": [7.26, 0.97, 6.08], "Zn92": [7.14, 4.77, 10.0], "Zn93": [3.66, 4.05, 3.83], "Zn94": [3.07, 9.4, 5.75], "Zn95": [8.57, 9.28, 5.63], "Zn96": [1.99, 3.18, 6.99], "Zn97": [5.28, 6.62, 10.97], "Zn98": [5.12, -0.26, 0.12], "Zn99": [5.55, 1.21, 2.92], "Zn100": [2.28, 5.76, 1.36], "Zn101": [5.82, 2.95, 1.01], "Zn102": [2.97, 2.49, 1.53], "Zn103": [9.54, 2.65, 6.36], "Zn104": [2.14, 6.77, 9.43], "As105": [8.9, 9.95, 2.84]}}, "gap_in_hse06_ev": 2.5, "gap_in_r2scan_ev": 1.34, "levels": [{"charges": "+2/+1", "above_valence_edge_in_hse06_ev": null, "below_conduction_edge_in_hse06_ev": null, "notes_on_hse06": ["Here there is no value, as a carrier is spread over the cell at charge +1."]}, {"charges": "+1/0", "above_valence_edge_in_hse06_ev": null, "below_conduction_edge_in_hse06_ev": null, "notes_on_hse06": ["Here there is no value, as a carrier is spread over the cell at charge +1."]}, {"charges": "0/−1", "above_valence_edge_in_hse06_ev": null, "below_conduction_edge_in_hse06_ev": null, "notes_on_hse06": ["Here there is no value, as a carrier is spread over the cell at charge −1."]}, {"charges": "+2/0", "above_valence_edge_in_hse06_ev": 2.63, "below_conduction_edge_in_hse06_ev": -0.13, "above_valence_edge_in_r2scan_ev": 1.68, "notes_on_hse06": ["Here it lies above the conduction edge, so charge 0 is at best metastable."]}], "vertical_levels": [{"from_charge": "0", "to_charge": "+1", "above_valence_edge_in_hse06_ev": 0.24, "below_conduction_edge_in_hse06_ev": 2.27}], "states_in_hse06": [{"charge": "+2", "unpaired_electrons": 0, "lowest_of_the_charges_tried_at_fermi_levels": "throughout the gap", "formation_energy_in_r2scan_ev": -0.62, "correction_included_in_hse06_ev": 0.64, "bonds_of_the_added_As": "O at 1.73, O at 1.76, O at 1.76, O at 1.80, O at 1.83 Å", "unpaired_electrons_tried_in_either_method": [0], "starts": {"HSE06": 1, "r²SCAN": 6}, "largest_force_ev_per_angstrom": 0.02, "relaxed_positions_of_atoms_that_moved_over_0.15_angstrom": {"O50": [8.26, 10.97, 4.34], "O55": [5.76, 0.46, 4.87], "O70": [9.34, 9.29, 1.4], "O71": [4.46, 11.1, 2.07], "O83": [9.45, 8.57, 9.8], "Zn91": [7.1, 1.11, 6.29]}}, {"charge": "+1", "unpaired_electrons": 1, "carriers": "some spread over the cell", "bonds_of_the_added_As": "O at 1.74, O at 1.76, O at 1.77, O at 1.80, O at 1.83 Å", "atoms_with_most_spin": [{"atom": "In21", "spin": 0.03, "from_the_added_atom_angstrom": 6.5, "bonds": "O at 2.08, O at 2.12, O at 2.15, O at 2.20, O at 2.22 Å"}], "unpaired_electrons_tried_in_either_method": [1], "starts": {"HSE06": 2, "r²SCAN": 11}, "largest_force_ev_per_angstrom": 0.017, "relaxed_positions_of_atoms_that_moved_over_0.15_angstrom": {"Ga9": [6.03, 9.93, 4.31], "O50": [8.27, 10.97, 4.34], "O55": [5.76, 0.46, 4.87], "O70": [9.34, 9.28, 1.4], "O71": [4.45, 11.1, 2.07], "Zn91": [7.09, 1.11, 6.31]}}, {"charge": "0", "unpaired_electrons": 0, "carriers": "on or beside the defect", "formation_energy_in_r2scan_ev": 2.73, "bonds_of_the_added_As": "O at 1.74, O at 1.77, O at 1.80 Å", "unpaired_electrons_tried_in_either_method": [0, 2], "starts": {"HSE06": 1, "r²SCAN": 28}, "largest_force_ev_per_angstrom": 0.021, "relaxed_positions_of_atoms_that_moved_over_0.15_angstrom": {"Ga4": [6.69, 8.23, 1.94], "Ga9": [6.03, 10.08, 4.25], "In18": [7.15, 5.42, 2.72], "O38": [8.18, 7.13, 2.08], "O47": [6.71, 8.7, 5.27], "O50": [7.8, 11.1, 4.73], "O54": [9.89, 9.11, 4.07], "O55": [5.43, 0.57, 4.72], "O68": [6.14, 4.98, 0.92], "O70": [9.94, 9.22, 1.38], "O71": [4.05, 11.53, 1.96], "O77": [5.09, 4.94, 4.66], "O82": [6.11, 9.88, 2.38], "O83": [9.48, 8.59, 9.82], "O85": [4.61, 3.0, 2.51], "Zn91": [7.13, 1.03, 6.13], "Zn98": [5.23, -0.38, 0.42], "Zn102": [3.08, 2.31, 1.57], "As105": [8.99, 9.82, 2.72]}}, {"charge": "−1", "unpaired_electrons": 1, "carriers": "some spread over the cell", "bonds_of_the_added_As": "O at 1.74, O at 1.77, O at 1.80 Å", "atoms_with_most_spin": [{"atom": "In21", "spin": 0.03, "from_the_added_atom_angstrom": 6.8, "bonds": "O at 2.04, O at 2.05, O at 2.15, O at 2.22, O at 2.31 Å"}], "unpaired_electrons_tried_in_either_method": [1], "starts": {"HSE06": 2, "r²SCAN": 16}, "largest_force_ev_per_angstrom": 0.025, "relaxed_positions_of_atoms_that_moved_over_0.15_angstrom": {"Ga4": [6.69, 8.22, 1.94], "Ga9": [6.04, 10.08, 4.24], "In18": [7.14, 5.4, 2.74], "O38": [8.17, 7.13, 2.09], "O47": [6.71, 8.71, 5.27], "O50": [7.81, 11.11, 4.74], "O54": [9.89, 9.12, 4.08], "O55": [5.43, 0.57, 4.71], "O68": [6.13, 4.98, 0.92], "O70": [9.95, 9.22, 1.39], "O71": [4.05, 11.53, 1.96], "O77": [5.11, 4.94, 4.64], "O82": [6.11, 9.88, 2.38], "O83": [9.49, 8.59, 9.82], "O85": [4.61, 3.0, 2.51], "Zn91": [7.14, 1.03, 6.14], "Zn98": [5.23, -0.36, 0.41], "Zn102": [3.08, 2.31, 1.57], "As105": [8.99, 9.82, 2.72]}}]}